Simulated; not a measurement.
{"formula": "MnSe", "space_group": "Amm2", "property": "relaxed structure and formation energy", "method": {"name": "r²SCAN", "program": "dft", "known_error": "On compounds other than oxides and halides in our tests, it missed measured formation enthalpies by 0.06 eV per atom and volumes by 1.6% on average. Its competing phases and elements may have used any of our builds. Put on one zero, their energies agreed within 0.13 meV per atom in nine of ten, but about one magnetic run in fifty ended in another state."}, "notes": ["A learned potential took the relaxation's first steps, and DFT finished it. No distortion of lower symmetry was looked for, except any that an order of spins or orbitals brings, so the crystal may be unstable against one.", "The hull is built from a list of measured and predicted phases of these elements, in the same method. Most of those were relaxed by a learned potential and then loosely by DFT, which in a few left the potential's cell as it was.", "In our tests the cohesive energies of 22 transition metals missed by 0.4 eV per atom on average, and a compound carries its elements' errors in proportion.", "A label such as Mn1 counts that element's sites, in the structure's order.", "The competing phase MnSe in space group F-43m has its ions in tetrahedra, and isn't the usual form, which is rock salt.", "Its gap is called direct or indirect in the zone of the magnetic cell, which is twice as large as the crystal's primitive cell and folds its bands.", "r²SCAN can choose the wrong magnetic order, or give one to a crystal that really has none."], "caution": "Some of these results are doubtful; see the notes after them.", "values": {"formation_energy_eV_per_atom": -0.827, "energy_above_hull_meV_per_atom": 114, "cohesive_energy_eV_per_atom": 3.71, "band_gap_eV": 1.34, "gap_is_direct": true, "least_direct_gap_eV": 1.34, "density_g_per_cm3": 4.67, "volume_Å3_per_atom": 23.82, "magnetic_order": "antiferromagnetic", "kind_of_order_is_decided_in_this_method": true, "net_moment_μB_per_formula_unit": 0.0, "dimensions_of_bonding": 3, "is_polar": true, "nearest_neighbours_Å": {"Mn–Se": 2.48}, "neighbours": {"Mn1": "4 Se (2 at 2.48 and 2 at 2.51 Å) and 4 Mn at 3.09 Å [MnSe₄ tetrahedron, angles 98 to 120°]", "Mn2": "5 Se (1 at 2.59, 2 at 2.65 and 2 at 2.69 Å) and 2 Mn at 3.09 Å", "Se1": "4 Mn (2 at 2.51 and 2 at 2.59 Å)", "Se2": "5 Mn (1 at 2.48, 2 at 2.65 and 2 at 2.69 Å)"}, "lowest_mixture_of_other_formulas": [{"formula": "Mn5Se4", "space_group": "I4/m", "share_of_atoms": 0.562, "formation_energy_eV_per_atom": -0.689, "structure_is_by_analogy": true}, {"formula": "Mn3Se4", "space_group": "Fd-3m", "share_of_atoms": 0.438, "formation_energy_eV_per_atom": -0.798, "structure_is_by_analogy": true}], "energy_above_that_mixture_meV_per_atom": -91}, "measured": ["Measured on MnSe (NaCl type, Fm-3m): band gap 2.5 eV.", "Measured on MnSe (F-43m): band gap 3.4 eV (film).", "Measured on MnSe (α, Fm-3m): cohesive energy 697.9 kJ/mol (0 K, mass spectrometry).", "Measured on MnSe (Fm-3m): cohesive energy 680 kJ/mol (heats of formation).", "Measured on MnSe (α, Fm-3m): cohesive energy 697.5 kJ/mol (298 K, mass spectrometry).", "Measured on MnSe (cubic, Fm-3m): density 5.35 g/cm³.", "Measured on MnSe (Fm-3m): density 5.55 g/cm³ (288 K).", "Measured on MnSe (Fm-3m): formation enthalpy -37 kcal/mol, or -0.802 eV/atom (298 K).", "Measured on MnSe (Fm-3m): formation enthalpy -172 kJ/mol, or -0.889 eV/atom.", "Measured on MnSe (cubic, Fm-3m): formation enthalpy -155.6 kJ/mol (298 K).", "Measured on MnSe (P63mc): volume 24.70 Å³/atom (diffraction)."], "structure": {"cell": {"a": 3.775, "b": 11.576, "c": 6.54}, "sites": [["Mn", "2a", 0, 0, 0], ["Mn", "4e", 0.5, 0.2047, 0.0919], ["Se", "2b", 0.5, 0, 0.2523], ["Se", "4d", 0, 0.1849, 0.8098]], "relaxed_in": "r²SCAN", "before_relaxation": {"source": "a calculated one from the Alexandria database", "space_group": "Amm2", "cell": {"a": 3.72, "b": 11.169, "c": 6.402}, "sites": [["Mn", "2a", 0, 0, 0], ["Mn", "4e", 0.5, 0.2008, 0.0705], ["Se", "2b", 0.5, 0, 0.2559], ["Se", "4d", 0, 0.1773, 0.7836]]}}, "notes_on_the_results": {"notes": ["Through its 4 Se, Mn1 shares edges with 4 Mn, and corners with 6 Mn (Mn–Se–Mn 98 to 133°). Through its 5 Se, Mn2 shares edges with 6 Mn, and corners with 7 Mn (Mn–Se–Mn 132 to 146°).", "The formation energy is relative to antiferromagnetic δ-Mn (lower in r²SCAN than its usual form) and trigonal Se.", "The crystal lies 114 meV per atom above another structure of this formula, a measured one (COD 1010117) in space group F-43m. That structure has a formation energy of −0.940 eV per atom and 24.9 Å³ per atom, and is listed with 2 atoms in its primitive cell. On its own mesh of k-points, that structure's gap is 2.2 eV in r²SCAN (a full calculation may find another magnetic order, and a gap that differs by about 1 eV).", "Another structure of this formula, a measured one (COD 1541251) in space group Fm-3m, lies 74 meV per atom below the crystal.", "Without a U, the gap in r²SCAN of a compound with moments on an open d shell can be several times too narrow."]}, "run_times": {"relaxation_and_ground_state": ["The learned potential PET-OMat, first guess at the structure, which DFT may not use (6 atoms): 14 s on 4 vCPUs (AMD EPYC).", "r²SCAN single point, 20 runs (spin-polarised): from 11 s (6 atoms, 72 k-points) to 27 s (6 atoms, 256 k-points) on 4 vCPUs (AMD EPYC), summing to 6.3 min.", "r²SCAN single point, 7 runs (12 atoms, spin-polarised): from 10 s (162 k-points, light settings) to 26 s (144 k-points) on 16 vCPUs, summing to 96 s.", "r²SCAN relaxation, 3 runs (spin-polarised): from 12 s (12 atoms, 30 k-points, 7 steps) to 32 s (6 atoms, 300 k-points, 8 steps) on 16 vCPUs (AMD EPYC), summing to 61 s.", "r²SCAN relaxation, 2 runs (6 atoms, 120 k-points, spin-polarised): 20 s (2 steps) and 31 s (7 steps) on 4 vCPUs (AMD EPYC).", "r²SCAN single point with band energies, 3 runs (12 atoms, 144 k-points, spin-polarised): from 14 s (bands at 16 k-points) to 29 s (bands at 73 k-points) on 16 vCPUs (AMD EPYC), summing to 60 s.", "Together these used 88 vCPU-minutes."]}}